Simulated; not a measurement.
{"what": "Modifying a surface, as before an etch: OH replaced by Cl, on AlN(10-10), with one OH on each top Al and one H on each top N", "coverage": "2 exchanges in the cell, which is 2.2 per nm², or 1/3 for each (1×1) cell of the unreconstructed face", "series": "The coverage changes, through 1, 2, 4 and 6 in the cell.", "method": "Plane-wave PAW DFT in our DFT code, with a smooth cutoff centred on 570 eV, a Γ-centred 2×2 mesh, a dipole correction, and Gaussian smearing of 0.02 eV, extrapolated to zero. Slabs and gases were relaxed in r²SCAN+rVV10. RPBE, rev-vdW-DF2 and HSE06 are single points on the r²SCAN+rVV10 structures and lattice, and of those only rev-vdW-DF2 has dispersion. The cell keeps the untreated lattice, so a modified layer can be strained. Energies have no zero-point, thermal or spin–orbit terms, and none is a barrier. Each slab's energy had a search for lower electronic states, spin-polarised ones included (a lighter one in HSE06). Each gas is the lowest of a few shapes, in each functional's own lowest spin, which needn't be the measured ground state.", "starting_surface": "Al₄₈H₂₄N₄₈O₁₂, over 92.6 Å². The slab was cut from the bulk crystal, with 4 bilayers and the same ending on its back. That and the lowest 2 bilayers are held. The best arrangements from annealing with the learned potential PET-MAD-S were at most 0.01 eV lower in DFT.", "search": "Basin hopping with short anneals, on the learned potentials PET-MAD-XS and PET-MAD-S (1.6), which have no spin, tried 6,084 structures, with the added atoms on the surface, in its bonds and beneath it. The lowest structures with other added elements were also tried here, first on a learned potential. The surface's own atoms could move, but none was added or lost beyond the exchange, which fixes only the net composition. A structure didn't count if a molecule had come off (but for a hydride that hydrogen bonds hold), if two like added atoms had bonded, if one lay among the held atoms, or if it stood over 6 Å above the starting top. DFT calculated 10 of them and relaxed 8, with PET-MAD-S choosing the optimiser's steps. The lowest in this cell needn't be the real surface's form, nor one that it can reach.", "known_errors": "This surface's values haven't been checked against measurements. On elemental metals, r²SCAN+rVV10 overbound 14 measured adatoms by a mean 12% of their bonds (0.41 eV), and RPBE erred by 5%. Against nine measured enthalpies of reactions among main-group gases, the bare electronic energies were off by a mean 2% (0.16 eV) in r²SCAN+rVV10, 8% in RPBE, 5% in rev-vdW-DF2 and 2% in HSE06. Against four of tungsten's fluorides, which also lack spin–orbit coupling, r²SCAN+rVV10 overbound by a mean 7% (0.9 eV). Removal energies haven't been checked against measurements, and aren't etch rates. They can jump by several eV between coverages, with how well the hole heals. Of about 1,600 whose remaining atoms another calculation also reached, a fifth were over 10% lower with the rest in its lowest known form. RPBE's removal energies can be far below the others'. In one test each on Si, TiN and HfO₂, relaxing the slabs in RPBE at its own volume raised them by 1, 5 and 19% (up to 0.65 eV), which closed under a fifth of that difference. A second search, twice as hard and from another seed, ended over 0.05 eV a cell above or below the first in 3 of 78 plain overlayers, and in 33 of 76 rebuilt layers. Those 33 differed by a median 3% of the mean reaction energy (0.04 eV), and four by over 10%. On the same structures and one k-point, VASP differed from our DFT code by a mean 0.7% in both 173 reaction energies (0.01 eV) and 100 removal energies (0.03 eV).", "lowest_structure_in_r²SCAN+rVV10": "The added atoms lie on the surface, and break none of its back bonds.", "reaction_energies_eV (negative is downhill)": [{"reaction": "OH(surface) + HCl(g) → Cl(surface) + H₂O(g)", "mean_from_the_starting_surface": {"r²SCAN+rVV10": -0.17, "RPBE": -0.09, "rev-vdW-DF2": -0.14, "HSE06": -0.15}, "methods_on_its_sign": "they agree, but in r²SCAN+rVV10 the starting surface's own lower form could account for its being downhill", "mean_from_1_to_2_in_the_cell": {"r²SCAN+rVV10": -0.14, "RPBE": -0.07, "rev-vdW-DF2": -0.12, "HSE06": -0.13}}, {"reaction": "OH(surface) + 1/2 Cl₂(g) → Cl(surface) + 1/2 O₂(g) + 1/2 H₂(g)", "mean_from_the_starting_surface": {"r²SCAN+rVV10": 1.36, "RPBE": 1.36, "rev-vdW-DF2": 1.42, "HSE06": 1.48}, "methods_on_its_sign": "they agree"}], "the_modified_layer": {"about": "All in r²SCAN+rVV10, as means over each group. For the surface's own atoms, two numbers are the values before and after the modification. Bonds are judged by distance. A back bond joins two of the starting surface's atoms, other than H and terminal groups, and counts as broken once it's 25% longer or another atom has gone into it. ICOHP (more negative for a stronger covalent bond, and not a bond energy) and the bond order ICOBI come from our DFT code's own, still provisional projection, and compare only between bonds of the same elements. Bader's charges are left out where their basins are in doubt. Löwdin's depend on the projection, and show only trends.", "added_atoms": [{"atoms": "2 Cl, bonded to 1 Al", "height_over_those_Å": 2.07, "Bader_charge_e": -0.83, "Löwdin_charge_e": -0.31, "Cl–Al": {"length_Å": 2.143, "ICOHP_eV": -7.11, "ICOBI": 0.81}}], "lowest_and_highest_added_atom_over_the_starting_top_Å": [-0.1, -0.09], "mean_distance_to_the_nearest_like_added_atom_Å": {"Cl": 3.42}, "the_surface's_atoms": [{"atoms": "2 Al, bonded to 1 Cl of the added atoms", "rise_Å": 0.0, "Bader_charge_e": [2.52, 2.5], "change_of_Löwdin_charge_e": -0.15, "back_bonds_an_atom": {"before": 3.0, "kept": 3.0}, "kept_back_bonds": {"to": "N", "length_Å": [1.893, 1.887], "ICOHP_eV": [-5.43, -5.42], "ICOBI": [0.576, 0.592]}}], "broken_back_bonds_in_the_cell": 0}, "levels_eV": {"about": "The edges are the highest filled and lowest empty levels on the mesh, from the vacuum over the top face. The whole slab's are often states of its untreated back, so the upper half's take only levels with a third or more of their weight above about the starting slab's middle, and can jump by 1 eV or more as a level crosses that share. They are a thin slab's, which may be surface states, and aren't the bulk's ionisation energy or electron affinity.", "edges": {"r²SCAN+rVV10": {"before": {"whole_slab": [-6.93, -1.84], "upper_half": [-6.93, -1.84]}, "after": {"whole_slab": [-7.43, -2.41], "upper_half": [-7.43, -2.41]}}, "HSE06": {"before": {"whole_slab": [-7.52, -1.68], "upper_half": [-7.52, -1.68]}, "after": {"whole_slab": [-8.14, -2.25], "upper_half": [-8.14, -2.25]}}}, "rise_of_the_vacuum_level_over_the_held_atoms'_potential": {"r²SCAN+rVV10": 0.62, "RPBE": 0.59, "rev-vdW-DF2": 0.59, "HSE06": 0.62}}, "other_structures": {"others_that_r²SCAN+rVV10_relaxed_to_within_0.01_to_0.2_eV_a_cell": 4, "some_with_other_sites_or_bonds (which needn't be the next lowest)": [{"r²SCAN+rVV10_energy_above_this_one_eV_a_cell": 1.25, "added_atoms": "2 Cl bonded to 1 Al. Broken bonds of the surface's own: 2. New ones: 2."}]}, "structure": {"about": "Relaxed in r²SCAN+rVV10, in Cartesian Å, and without its 90 deepest atoms.", "cell": [[10.556, 0.0, 0.0], [-4.685, 8.773, 0.0], [0.0, 0.0, 33.0]], "added": ["Cl 8.07 0.88 15.24", "Cl 0.54 2.47 15.23"], "others": ["H 1.17 8.48 15.45", "H -1.26 7.07 15.29", "H 6.68 5.68 15.27", "H 4.17 4.29 15.19", "O 3.40 3.87 14.78", "O 0.61 8.08 14.78", "O -1.98 6.69 14.78", "O 5.94 5.28 14.78", "H 4.63 7.78 14.05", "H 1.51 0.49 14.05", "H 1.85 6.36 14.04", "H 4.20 2.02 14.02", "H -0.89 4.92 14.02", "H 6.93 3.47 14.02", "Al 2.98 4.37 13.19", "Al 0.58 8.74 13.18", "Al 0.21 2.93 13.17", "Al 8.00 1.45 13.16", "Al -2.13 7.28 13.16", "Al 5.69 5.82 13.15", "N 2.06 6.03 13.09", "N 4.79 7.49 13.08", "N 4.40 1.65 13.08", "N 1.67 0.18 13.08", "N -0.69 4.58 13.07", "N 7.13 3.12 13.07", "N 9.66 1.67 12.28", "N 1.85 3.14 12.27", "N 6.91 0.20 12.26", "Al -0.01 0.01 12.24", "Al 3.12 7.32 12.24", "Al 2.73 1.48 12.24", "Al 0.39 5.87 12.23", "N -0.50 7.52 12.23", "Al 5.46 2.95 12.23", "N -3.24 6.06 12.23", "Al -2.36 4.41 12.22", "N 4.59 4.61 12.22"]}, "run_times": ["r²SCAN+rVV10 relaxation of the starting surface in our DFT code, with other functionals' single points (132 atoms): 352 s on 16 vCPUs (AMD EPYC).", "r²SCAN+rVV10 relaxations of a gas in our DFT code, with other functionals' single points, 5 runs (2 to 3 atoms): 29 to 800 s each on 8 vCPUs (AMD EPYC).", "relaxations with the treatment undone, on the learned potential PET-MAD-S (1.6): 370 s on 16 vCPUs (Intel Xeon).", "HSE06 single points in our DFT code, from r²SCAN+rVV10's states, 2 runs (130 to 132 atoms): 394 to 659 s each on 32 vCPUs (AMD EPYC 9755, Intel Xeon).", "basin hopping on the learned potentials PET-MAD-XS and PET-MAD-S (1.6), 2 runs (130 atoms): 1,630 to 1,783 s each on 16 vCPUs (AMD EPYC).", "r²SCAN+rVV10 relaxations of a coverage's candidates in our DFT code, with other functionals' single points (130 atoms): 1,310 s on 16 vCPUs (AMD EPYC).", "relaxations with a learned potential, and not DFT, 2 runs (130 atoms): 1 to 2 s each on one shared H100.", "a look for atoms to remove, on the learned potential PET-MAD-S (1.6): 2 s on 16 vCPUs (Intel Xeon)."]}